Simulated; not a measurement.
{"subject": "Diffusion of one C adatom on bare β-Si₃N₄(0001)", "series": ["Adatoms on bare β-Si₃N₄(0001), in which the adatom changes", "C adatoms on bare faces of compounds and semiconductors, in which the substrate changes"], "substrate": "The cell has H₁₈N₆₀Si₄₅ and one adatom, in 13.16 × 13.16 Å at 120°, and is 22.8 Å high. The slab was cut from the bulk crystal, with five atomic planes. Its lowest layers are held at the bulk's places, and their cut bonds are capped with H. Its top was annealed with the learned potential PET-MAD-S 1.6, and r²SCAN+rVV10 then chose among several forms. Its lattice constants are r²SCAN+rVV10's. This is the cleaved face, whose threefold Si and twofold N atoms have states in the gap. The crystal's own narrow channels run straight through the slab, to its held back. So a structure in which the slab's atoms have moved far can count some of that gain as binding. The clean slab was relaxed in each semilocal method, also from one random shake, which found nothing lower by over 0.02 eV.", "method": {"r²SCAN+rVV10": "Plane-wave PAW in the DFT code, with a cutoff of 510 eV (the middle of a smooth one), 2 × 2 k-points centred on Γ, Gaussian smearing of 0.01 eV extrapolated to zero, and a dipole correction. Spin is collinear, with a free moment. Each site and saddle is converged to 0.03 eV/Å on DFT's own forces, and each saddle's DFT curvature along its path is negative or nearly zero, unless a doubt says otherwise. Forces had an SCF tolerance of 1e-6 eV an atom, which is looser than the default. Each energy had the default, and the program's search for lower electronic states.", "rev-vdW-DF2": "Converged in the same way in the same cell, with a cutoff of 510 eV. Its points began at r²SCAN+rVV10's, and it had no search of its own for other sites or paths.", "PBEsol": "Converged in the same way in the same cell, with a cutoff of 510 eV. Its points began at r²SCAN+rVV10's, and it had no search of its own for other sites or paths.", "HSE06+D3(BJ)": "Single points on r²SCAN+rVV10's structures, at 510 eV, with the search for lower electronic states. D3 has its published weights, under which its coefficients can jump along a path, so the barriers are HSE06's without it. Only each route's highest saddle was repeated.", "search": "The learned potential PET-MAD-S v1.6.0 and then PET-OMat-S v1.0.0, corrected to this case's 135 r²SCAN+rVV10 points, proposed the structures. From 17 unlike places it found 31 sites and traced 73 paths between sites. Exchange with the surface's atoms isn't covered. Every energy here is DFT's, but which sites a saddle joins, and the stability of each point in other directions, rest on that corrected potential. Routes that stop at a minimum beneath the surface weren't sought.", "left_out": "The energies have no zero-point or thermal part, and no spin–orbit coupling. The cell is neutral, and the surface has no defects but those named."}, "known_errors": ["Against 87 measured barriers on flat faces, mostly of metals, r²SCAN+rVV10's median error is 26% (0.08 eV), more often too high than too low, which misses our mark of 20%. Between cases that share an adatom or a substrate and differ by over 0.1 eV, it has the right order in 169 of 186 pairs, with a mean error of 47% of the mean difference. The measurements have errors too, and those of different laboratories sometimes differ severalfold. Only 9 of them aren't on metals (Ge(001), Si(001), TiO2(110), graphene), and there the median error is 31% (0.09 eV), or 26% in PBEsol.", "Against 26 measured adsorption energies of metal atoms, nearly all on metals, r²SCAN+rVV10's median error is 26% (0.53 eV; always guessing the measured median gives 15%), and it binds too strongly in 21. That misses our mark of 10%.", "A harder search from other starts, begun on another potential, was made for 19 random cases of this sort (4 slower ones, on the less symmetric faces above all, had not ended, and may do worse). It changed 1 of 18 barriers by over 0.03 eV (+0.12 eV), and 3 more had a value in only one of the searches. Rearranged structures are only met by chance, and it met one over 0.1 eV below the usual search's lowest in 4 of those cases. In one its lowest site was 0.1 eV (3%) lower.", "Thicker or wider slabs of this sort weren't tried with an adatom."], "meanings": "An adsorption energy is from the clean slab and the free atom, and is negative where the atom binds. A barrier for hopping is the highest saddle on the lowest route that was found from the adatom's lowest site to a copy of it, less that site's energy. A structure counts as rearranged, and not as a site, if an atom of the slab has left its place, or if the adatom lies over 2 Å below where it would touch the slab from above (by covalent radii).", "doubts": ["Some of these results are doubtful; see the notes after them."], "energies_eV": {"adsorption energy": {"r²SCAN+rVV10": -6.771, "rev-vdW-DF2": -7.289, "PBEsol": -7.788, "HSE06+D3(BJ)": -6.833}, "adsorption energy in the rearranged structure": {"r²SCAN+rVV10": -7.236}}, "not_found": ["The barrier for hopping in the easiest direction isn't given in r²SCAN+rVV10, rev-vdW-DF2, PBEsol and HSE06, as r²SCAN+rVV10's lowest route runs below the site from which it starts, by 0.12 eV on the corrected potential, so the atom may be trapped on the way. That route's top lies 3.53, 3.70, 3.75 and 3.70 eV above the site."], "agreement_between_methods": ["The adsorption energy spans 1.017 eV among these 4 methods, or 14% of their mean size.", "They agree on the sign of each energy that more than one of them gives."], "sites_and_saddles_in_r²SCAN+rVV10": {"lowest site": {"nearest_neighbours_A": "1 N at 1.17", "height_over_the_clean_slab's_outermost_atom_A": 0.5, "most_displaced_atom_of_the_slab": "N, by 1.39 Å, with its neighbours 1 C at 1.17 Å", "adatom's_Bader_charge_e": 0.7, "adatom's_Hirshfeld_moment_muB": 0.0, "cell's_moment_muB": 2.0, "highest_filled_and_lowest_empty_level_at_the_sampled_k_points_from_the_vacuum_eV": {"r²SCAN+rVV10": [-5.0, -3.31], "HSE06+D3(BJ)": [-5.32, -3.05]}, "atoms_around_the_adatom_A": "C 0.00 0.00 0.00; N -1.13 0.31 0.04; Si 1.75 -0.52 -0.86; N 1.20 0.15 -2.34; Si -2.39 1.41 -0.85; N 1.90 -2.13 -0.74; N 2.98 0.79 -0.77; N -1.36 2.77 -0.77; Si 2.26 1.47 -2.28; N -2.71 0.43 -2.22; Si -0.37 2.81 -2.26; N 1.33 2.88 -2.12; Si 0.83 -0.80 -3.70; N -0.87 -1.00 -3.68; Si -1.91 -3.58 -0.70; Si -1.84 0.41 -3.68; N -0.87 1.86 -3.64"}, "saddle of the hop, whose barrier isn't given": {"energy_over_the_lowest_site_eV": 3.526, "nearest_neighbours_A": "1 Si at 1.86", "height_over_the_clean_slab's_outermost_atom_A": 0.66, "most_displaced_atom_of_the_slab": "N, by 0.42 Å", "adatom's_Bader_charge_e": -0.49, "adatom's_Hirshfeld_moment_muB": 0.0, "highest_filled_and_lowest_empty_level_at_the_sampled_k_points_from_the_vacuum_eV": {"r²SCAN+rVV10": [-5.88, -3.94], "HSE06+D3(BJ)": [-6.46, -3.62]}, "adatom's_rough_share_of_the_motion_along_the_path": 0.76, "atoms_around_the_adatom_A": "C 0.00 0.00 0.00; Si -1.60 -0.13 -0.94; N -0.66 -1.51 -0.94; N 0.72 1.58 -0.90; N -1.35 0.72 -2.44; Si -0.20 1.99 -2.33; Si 2.32 1.86 -1.12; N -3.35 -0.35 -0.65; Si -0.43 -2.53 -2.29; N 3.23 -1.33 -0.88; Si 2.41 -2.69 -1.11; N 1.29 -2.85 -2.38; N 3.06 1.05 -2.39; Si -1.67 -0.18 -3.84"}, "other site 1": {"energy_over_the_lowest_site_eV": 0.102, "nearest_neighbours_A": "1 N at 1.18", "height_over_the_clean_slab's_outermost_atom_A": 0.73, "most_displaced_atom_of_the_slab": "Si, by 1.39 Å, with its neighbours 2 N at 1.65, 1 N at 1.67 Å", "adatom's_Bader_charge_e": 0.34, "adatom's_Hirshfeld_moment_muB": 0.0, "highest_filled_and_lowest_empty_level_at_the_sampled_k_points_from_the_vacuum_eV": {"r²SCAN+rVV10": [-5.32, -3.65]}, "atoms_around_the_adatom_A": "C 0.00 0.00 0.00; N 0.78 0.72 -0.51; Si -1.01 -1.23 -1.02; N -0.14 -1.11 -2.52; Si 2.37 1.60 -0.70; N -2.67 -0.95 -0.96; N -0.45 -2.95 -0.96; N 3.25 0.06 -1.02; Si 0.59 -2.66 -2.45; Si -0.58 -0.25 -3.91; Si 3.00 -0.96 -2.44; N 2.35 2.30 -2.37; N -1.88 2.58 -2.52; N 2.28 -2.53 -2.25; N 0.14 1.31 -3.88; Si -3.32 -0.22 -2.40"}, "rearranged structure": {"energy_over_the_lowest_site_eV": -0.465, "nearest_neighbours_A": "1 N at 1.17", "height_over_the_clean_slab's_outermost_atom_A": 0.51, "most_displaced_atom_of_the_slab": "Si, by 1.50 Å, with its neighbours 1 N at 1.61, 1 N at 1.69, 1 N at 1.73 Å", "adatom's_Bader_charge_e": 0.7, "adatom's_Hirshfeld_moment_muB": 0.0, "highest_filled_and_lowest_empty_level_at_the_sampled_k_points_from_the_vacuum_eV": {"r²SCAN+rVV10": [-5.2, -3.18]}, "atoms_around_the_adatom_A": "C 0.00 0.00 0.00; N 0.30 -1.13 0.04; Si -0.43 1.78 -0.86; N -0.72 0.95 -2.35; Si -0.04 -2.75 -0.86; N 0.90 2.68 -0.74; N -2.17 2.16 -0.77; N -1.73 -2.54 -0.79; N 0.97 -2.54 -2.23; Si -2.40 1.23 -2.29; Si -2.24 -1.73 -2.29; N -3.15 -0.29 -2.15; Si 0.26 1.15 -3.71; N 1.27 -0.23 -3.72; Si 0.55 -1.78 -3.70"}}, "clean_surface": {"band_edges_on_a_Γ_centred_3x3_mesh_from_the_vacuum_eV": {"r²SCAN+rVV10": [-6.19, -3.34], "HSE06+D3(BJ)": [-6.75, -3.02]}, "the_same_at_the_k_points_of_the_adatom's_runs,_which_can_miss_the_edges": {"r²SCAN+rVV10": [-6.19, -3.35], "HSE06+D3(BJ)": [-6.75, -3.03]}}, "free_atom": {"moment_muB": {"r²SCAN+rVV10": 2.0, "rev-vdW-DF2": 2.0, "PBEsol": 2.0, "HSE06+D3(BJ)": 2.0}}, "notes_on_the_results": {"doubts": ["The search in r²SCAN+rVV10 stopped at its limit of paths or time, with rival routes untraced, so a barrier may be too high.", "r²SCAN+rVV10 converged on a lower minimum than the one given, which the search's last paths don't include, so it may have missed a lower site.", "The search met a structure in which the atom has gone beneath the surface, or displaced or reacted with its atoms, and which is 0.47 eV lower in r²SCAN+rVV10. So any barriers are those of a metastable adatom, and the barrier to that structure, which wasn't calculated, may be lower.", "In r²SCAN+rVV10 a path between sites that is lower than the hop leads down into a rearranged structure, on the corrected potential. It wasn't counted as a hop, so the atom may well sink or react before it hops, and no rates are given.", "At the lowest site an atom far from the adatom has moved by 0.7 Å, so its energy probably depends on the cell's size.", "At the other site 1 an atom far from the adatom has moved by 1.3 Å, so its energy probably depends on the cell's size.", "At the rearranged structure an atom far from the adatom has moved by 1.4 Å, so its energy probably depends on the cell's size.", "In r²SCAN+rVV10, PBEsol and HSE06+D3(BJ) the spin differs between a site and its saddle. The barrier assumes that it changes freely, and a crossing of the two states elsewhere on the path could lie higher."]}, "run_times": ["r²SCAN+rVV10 relaxation of a clean slab (123 atoms): 97 s on 16 vCPUs (AMD EPYC).", "search for sites and paths on the learned potential PET-MAD-S v1.6.0 (124 atoms): 1,610 s on 16 vCPUs (AMD EPYC).", "r²SCAN+rVV10 single points that steer the search in the DFT code, 15 runs (124 atoms): 127 to 729 s each on 16 vCPUs (AMD EPYC, AMD EPYC 9755, Intel Xeon, Intel Xeon 6975P-C).", "search for sites and paths on the learned potential PET-OMat-S v1.0.0, corrected to the DFT points so far, 9 runs (124 atoms): 9,102 to 15,858 s each on 16 vCPUs (AMD EPYC, Intel Xeon).", "r²SCAN+rVV10 points that settle a minimum, and its search for lower states, in the DFT code, 2 runs (124 atoms): 1,110 to 2,127 s each on 16 vCPUs (AMD EPYC, Intel Xeon).", "r²SCAN+rVV10 points that settle a saddle, and its search for lower states, in the DFT code (124 atoms): 854 s on 16 vCPUs (Intel Xeon).", "r²SCAN+rVV10 single points that steer the search in the DFT code, 8 runs (124 atoms): 16 to 29 s each on one H100.", "r²SCAN+rVV10 points that settle a minimum, and its search for lower states, in the DFT code, 7 runs (124 atoms): 48 to 114 s each on one H100.", "r²SCAN+rVV10 points that settle a saddle, and its search for lower states, in the DFT code (124 atoms): 73 s on one H100.", "r²SCAN+rVV10 single point of a clean slab, with the search for lower states, in the DFT code (123 atoms): 93 s on 16 vCPUs (AMD EPYC).", "r²SCAN+rVV10 states of a free atom in the DFT code (1 atoms): 70 s on 8 vCPUs (Intel Xeon).", "r²SCAN+rVV10 single point of a clean slab, for its band edges, in the DFT code (123 atoms): 9 s on one H200.", "r²SCAN+rVV10 single points for the adatom's vibrations in the DFT code, 2 runs (124 atoms): 19 to 28 s each on one H100.", "rev-vdW-DF2 relaxation of a clean slab, 2 runs (123 atoms): 43 to 146 s each on 16 vCPUs (AMD EPYC).", "rev-vdW-DF2 single point of a clean slab, with the search for lower states, in the DFT code (123 atoms): 86 s on 16 vCPUs (AMD EPYC).", "rev-vdW-DF2 states of a free atom in the DFT code (1 atoms): 228 s on 8 vCPUs (AMD EPYC 9755).", "rev-vdW-DF2 points that settle a saddle, and its search for lower states, in the DFT code (124 atoms): 36 s on one H100.", "rev-vdW-DF2 points that settle a minimum, and its search for lower states, in the DFT code, 2 runs (124 atoms): 33 to 72 s each on one H100.", "PBEsol relaxation of a clean slab, 2 runs (123 atoms): 29 to 96 s each on 16 vCPUs (AMD EPYC).", "PBEsol single point of a clean slab, with the search for lower states, in the DFT code (123 atoms): 79 s on 16 vCPUs (AMD EPYC).", "PBEsol states of a free atom in the DFT code (1 atoms): 78 s on 8 vCPUs (Intel Xeon).", "PBEsol points that settle a saddle, and its search for lower states, in the DFT code (124 atoms): 41 s on one H100.", "PBEsol points that settle a minimum, and its search for lower states, in the DFT code, 2 runs (124 atoms): 30 to 81 s each on one H100.", "HSE06+D3(BJ) single point of a clean slab, with the search for lower states, in the DFT code (123 atoms): 34 s on one H100.", "HSE06+D3(BJ) states of a free atom in the DFT code (1 atoms): 157 s on 8 vCPUs (AMD EPYC 9755).", "HSE06+D3(BJ) single point of a clean slab, for its band edges, in the DFT code (123 atoms): 9 s on one H100.", "HSE06+D3(BJ) single points, with the search for lower states, in the DFT code (124 atoms): 65 s on one H100."]}